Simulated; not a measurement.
{"material": "amorphous SiO₂/largely crystalline HfO₂ with an oxide layer of 75% Dy and 25% Al", "family": "dipole layers between amorphous silica and largely crystalline hafnia", "design": {"dopant": "Dy", "codopant": "Al", "share": 25}, "added_cations_1e14_per_cm2": {"Al": 1.81, "Dy": 5.44}, "method": "Learned potentials made this structure. NEP89 quenched the two films, and PET-MAD relaxed them, and then, with every mass set to 25 u, melted the middle of the stack at 5000 K, held it at 3200 K for 4.5 ps, cooled it to 1400 K in 9 ps and then to 100 K, and relaxed it. r²SCAN in our DFT code at 500 eV (PAW, Γ point, dipole correction) then relaxed it for up to 12 steps, towards 0.12 eV/Å. Atoms tagged 0 stayed where the potentials put them, and those tagged 2 moved as one body. The undoped stacks' and crystalline oxides' values were calculated beforehand in our DFT code, with the same PAW files. A threshold shift is the vacuum step of a blank, which is the same stack with a layer of HfO₂, less this stack's. The learned potential is poor for open 4f shells, so it melted Y in place of Dy, and only the DFT relaxation tells the two apart. There Dy is trivalent, with its 4f electrons held in the core, so their levels are left out of the gap.", "check_against_measurements": "This method missed its check: for six elements, differences between mean shifts were 0.32 V off, where 0.25 was allowed and predicting no change gives 0.44. That supports a large change's direction, and not its size. The other quantities are unchecked. Measured with Al alone, in other stacks: +40 mV for each 10¹⁴/cm² (Suarez-Segovia et al., IEEE Electron Device Letters), and +0.12 V for 0.56 nm of its oxide (Zheng et al., IEEE Transactions on Electron Devices, 2022). Measured with Dy alone, in other stacks: about −0.25 V from a 1 nm cap, of which an unknown share reached the interface (Van Elshocht et al., Journal of Vacuum Science and Technology B 27, 209, 2009).", "limits": "There is no silicon channel, gate metal or fixed charge, and the layer was put at the interface by hand. The potentials have no explicit long-range electrostatics. PET-MAD's energies favour large dipoles more than r²SCAN's do, so it probably exaggerates differences between layers. The slab's free faces can set its gap. The melt's height is fixed by an assumed volume for each oxide, which the added thickness mostly repeats.", "note": "This is one small glass. Its step scatters from glass to glass by 0.6 to 1.2 V, depending on the layer, so only the mean of many is a prediction. A state's shares are as our DFT code divides it among the atoms, and another division would give other shares.", "caution": "Some of these results are doubtful; see the notes after them.", "zero_of_the_shifts": "The blank only adds HfO₂ to HfO₂, which should shift nothing, yet its vacuum step lies 0.26 ± 0.05 V from that of the stack with no layer, for an unknown cause. So the zero of these shifts is unsure by about that much, and those from the blank were mostly more negative than the measured ones.", "threshold_shift_of_all_cells_V": {"mean": -0.287, "standard_error": 0.082, "cells": 128, "mean_from_the_stack_with_no_layer": -0.023}, "r2SCAN": {"vacuum_step_hafnia_less_silica_eV": -0.947, "slab_gap_eV": 3.725, "highest_filled_state_shares": {"Si": 0.0, "O": 0.94, "Hf": 0.02, "Dy": 0.03, "Al": 0.0}, "lowest_empty_state_shares": {"Si": 0.0, "O": 0.39, "Hf": 0.61, "Dy": 0.0, "Al": 0.0}, "threshold_shift_V": -0.669, "largest_force_left_eV_per_angstrom": 0.11, "dopants": {"Al": {"effective_coordination_number": 4.76, "oxygen_bond_angstrom": 1.817, "share_of_its_oxygens_on_Si": 0.4, "share_of_its_oxygens_on_Hf": 0.5}, "Dy": {"effective_coordination_number": 5.63, "oxygen_bond_angstrom": 2.286, "share_of_its_oxygens_on_Si": 0.31, "share_of_its_oxygens_on_Hf": 0.66}}, "Si_O_Si_bridges": 44, "oxygens_on_one_Si": 8, "O_O_bonds": 0}, "structure_from_the_learned_potentials": {"cell_angstrom": [10.5, 10.5, 29.0], "elements": "Si O Si O O O O O O Si O O O O Si Si O Si O Si O O O O Si O Si Si O O Si O O Si Si Si O O O Si O Si O O O Si Si Si Si O O O O O O O O O O O Si Si O O Si O O Si O O O O Hf O O O O O O O O O O O Hf Hf Hf O Hf O O O O O Hf Hf O O Hf O Hf O O O Hf O O O O Hf Hf O O Hf O O O O Hf Hf O O Hf Hf O O Hf O O Hf O O O Hf Hf O O O Hf O Hf O Hf O O Dy O Dy O Dy O Dy Dy O O Al O Al O O O O O Dy", "tags": "11101010110010101110000110000110000010011010110111100110111000100001110011112122211211121222111221212222121122212221211121121112211112211221222211111111111111111111", "positions_angstrom": [[5.686, 10.13, 13.698], [0.211, 0.689, 10.392], [4.059, 8.738, 11.529], [9.895, 1.526, 6.255], [3.798, 5.043, 11.778], [2.95, 8.216, 5.532], [4.288, 9.829, 12.743], [3.954, 6.67, 8.957], [8.316, 2.996, 13.031], [0.272, 0.338, 11.988], [7.539, 0.433, 5.486], [5.524, 9.154, 5.457], [0.985, 6.904, 12.008], [8.316, 4.594, 7.898], [7.939, 9.656, 11.617], [4.426, 3.384, 8.78], [3.236, 2.641, 12.646], [7.2, 4.617, 9.103], [1.739, 2.685, 10.554], [0.412, 2.685, 6.798], [1.203, 8.597, 7.444], [1.874, 0.763, 8.422], [1.94, 2.366, 6.381], [7.134, 6.127, 9.762], [8.007, 6.481, 11.091], [10.326, 4.081, 6.233], [7.068, 9.426, 5.928], [8.041, 10.284, 8.527], [0.317, 2.795, 8.426], [5.303, 8.414, 10.452], [1.673, 2.908, 12.175], [9.375, 7.399, 7.478], [2.1, 6.208, 7.027], [9.219, 7.242, 5.86], [4.06, 9.236, 6.187], [2.875, 1.327, 7.232], [0.547, 1.828, 12.748], [3.12, 4.274, 8.452], [8.546, 5.795, 5.535], [7.341, 3.843, 12.086], [6.778, 10.319, 12.495], [1.636, 7.568, 6.254], [7.996, 8.012, 11.616], [5.764, 4.244, 8.427], [7.469, 3.665, 10.442], [4.339, 3.549, 11.824], [8.265, 1.59, 6.363], [4.189, 8.258, 9.207], [0.405, 6.747, 10.526], [4.567, 2.954, 10.334], [7.739, 10.146, 10.083], [0.289, 7.352, 5.328], [3.415, 0.221, 6.188], [9.506, 5.957, 10.722], [3.056, 8.962, 10.207], [9.588, 9.929, 8.192], [7.594, 5.476, 12.334], [5.794, 3.487, 12.619], [9.282, 10.276, 12.308], [7.849, 1.303, 7.942], [10.303, 8.498, 8.241], [2.657, 5.803, 8.501], [1.466, 5.951, 9.595], [7.112, 9.356, 7.56], [8.732, 4.411, 6.354], [4.313, 8.902, 7.738], [8.168, 8.371, 5.326], [1.023, 1.728, 9.45], [1.362, 9.858, 12.58], [0.018, 8.136, 9.791], [4.19, 2.051, 7.878], [7.878, 3.098, 5.862], [2.846, 6.299, 16.038], [7.845, 2.509, 15.972], [9.334, 0.614, 18.061], [0.719, 1.084, 20.0], [0.73, 4.212, 23.673], [6.417, 8.312, 17.605], [4.232, 4.213, 23.673], [0.732, 9.462, 23.673], [9.484, 1.803, 21.664], [2.333, 0.333, 17.783], [2.199, 3.424, 18.349], [7.732, 9.46, 23.672], [7.737, 9.809, 18.333], [4.234, 4.492, 18.333], [6.07, 7.103, 19.472], [4.233, 9.461, 23.673], [2.516, 7.324, 19.643], [5.983, 9.778, 21.853], [5.98, 1.805, 21.664], [9.483, 9.778, 21.853], [0.936, 8.555, 15.987], [4.181, 8.31, 19.195], [0.73, 4.819, 18.143], [2.481, 8.311, 23.244], [4.229, 7.021, 23.611], [0.694, 5.772, 19.951], [9.483, 3.061, 23.246], [9.341, 8.664, 17.525], [4.232, 5.646, 22.143], [7.734, 4.212, 23.674], [7.734, 7.019, 23.614], [4.234, 1.771, 23.62], [9.466, 7.286, 19.546], [2.482, 4.53, 21.855], [4.204, 0.55, 19.943], [2.634, 6.048, 18.081], [9.483, 4.525, 21.851], [5.982, 3.061, 23.247], [9.483, 8.31, 23.244], [7.567, 3.04, 19.457], [0.732, 7.019, 23.617], [4.234, 0.399, 22.148], [2.476, 7.057, 21.66], [4.257, 5.864, 20.047], [0.733, 1.77, 23.619], [6.83, 5.009, 15.636], [9.307, 2.218, 14.718], [0.454, 10.204, 17.112], [2.484, 1.808, 21.665], [10.452, 0.748, 15.563], [9.306, 1.931, 19.57], [2.482, 3.063, 23.248], [9.863, 3.432, 18.343], [0.818, 8.295, 19.284], [2.578, 1.689, 19.452], [5.984, 4.528, 21.855], [5.983, 7.054, 21.661], [5.9, 1.886, 19.425], [10.274, 3.778, 15.126], [7.798, 8.448, 19.783], [6.094, 0.441, 17.957], [7.734, 0.396, 22.146], [0.732, 5.648, 22.144], [0.823, 5.898, 16.34], [5.601, 3.081, 17.623], [7.732, 1.769, 23.615], [0.734, 0.398, 22.147], [4.242, 3.053, 19.762], [7.734, 5.645, 22.144], [9.486, 7.054, 21.662], [5.982, 8.311, 23.243], [2.483, 9.782, 21.856], [3.482, 7.547, 12.44], [6.894, 7.156, 15.651], [9.064, 7.002, 15.139], [2.353, 8.736, 14.041], [1.295, 4.414, 12.6], [10.404, 5.556, 14.049], [6.082, 8.795, 14.509], [5.797, 3.069, 15.346], [7.738, 4.315, 17.63], [3.692, 8.1, 15.954], [5.912, 5.702, 18.09], [10.114, 7.344, 16.506], [5.405, 0.92, 14.613], [2.492, 5.986, 12.446], [3.951, 4.694, 16.185], [2.097, 6.399, 14.178], [9.431, 6.127, 17.871], [7.778, 5.957, 20.014], [7.69, 0.581, 20.028], [4.392, 9.627, 17.508]]}, "structure_after_r2SCAN": {"cell_angstrom": [10.5, 10.5, 29.0], "elements": "Si O Si O O O O O O Si O O O O Si Si O Si O Si O O O O Si O Si Si O O Si O O Si Si Si O O O Si O Si O O O Si Si Si Si O O O O O O O O O O O Si Si O O Si O O Si O O O O Hf O O O O O O O O O O O Hf Hf Hf O Hf O O O O O Hf Hf O O Hf O Hf O O O Hf O O O O Hf Hf O O Hf O O O O Hf Hf O O Hf Hf O O Hf O O Hf O O O Hf Hf O O O Hf O Hf O Hf O O Dy O Dy O Dy O Dy Dy O O Al O Al O O O O O Dy", "tags": "11101010110010101110000110000110000010011010110111100110111000100001110011112122211211121222111221212222121122212221211121121112211112211221222211111111111111111111", "positions_angstrom": [[5.506, 9.913, 13.595], [0.03, 0.762, 10.326], [3.995, 8.642, 11.44], [9.895, 1.526, 6.255], [3.932, 4.904, 11.652], [2.95, 8.216, 5.532], [4.119, 9.709, 12.646], [3.954, 6.67, 8.957], [8.64, 3.394, 12.931], [0.169, 0.345, 11.899], [7.539, 0.433, 5.486], [5.524, 9.154, 5.457], [1.003, 6.889, 11.971], [8.316, 4.594, 7.898], [7.834, 9.746, 11.615], [4.426, 3.384, 8.78], [3.345, 2.555, 12.617], [7.196, 4.669, 9.082], [1.93, 2.44, 10.476], [0.412, 2.685, 6.798], [1.203, 8.597, 7.444], [1.874, 0.763, 8.422], [1.94, 2.366, 6.381], [7.147, 6.209, 9.674], [7.923, 6.581, 11.061], [10.326, 4.081, 6.233], [7.068, 9.426, 5.928], [8.041, 10.284, 8.527], [0.317, 2.795, 8.426], [5.288, 8.418, 10.403], [1.799, 2.753, 12.056], [9.375, 7.399, 7.478], [2.1, 6.208, 7.027], [9.219, 7.242, 5.86], [4.06, 9.236, 6.187], [2.875, 1.327, 7.232], [0.612, 1.779, 12.681], [3.12, 4.274, 8.452], [8.546, 5.795, 5.535], [7.404, 3.966, 12.059], [6.616, 10.347, 12.455], [1.636, 7.568, 6.254], [7.967, 8.111, 11.574], [5.764, 4.244, 8.427], [7.514, 3.758, 10.426], [4.468, 3.417, 11.76], [8.265, 1.59, 6.363], [4.183, 8.253, 9.176], [0.36, 6.743, 10.523], [4.663, 2.822, 10.28], [7.694, 10.209, 10.073], [0.289, 7.352, 5.328], [3.415, 0.221, 6.188], [9.445, 5.996, 10.824], [3.007, 8.914, 10.127], [9.588, 9.929, 8.192], [7.339, 5.614, 12.257], [5.932, 3.328, 12.556], [9.131, 10.477, 12.332], [7.849, 1.303, 7.942], [10.303, 8.498, 8.241], [2.657, 5.803, 8.501], [1.453, 5.936, 9.608], [7.112, 9.356, 7.56], [8.732, 4.411, 6.354], [4.313, 8.902, 7.738], [8.168, 8.371, 5.326], [0.987, 1.682, 9.409], [1.195, 9.753, 12.339], [-0.02, 8.121, 9.786], [4.19, 2.051, 7.878], [7.878, 3.098, 5.862], [2.835, 5.904, 15.645], [7.709, 2.187, 15.551], [8.987, 0.156, 17.514], [0.437, 0.492, 19.367], [0.449, 3.646, 23.101], [6.144, 7.821, 17.113], [3.95, 3.646, 23.102], [0.45, 8.895, 23.102], [9.202, 1.237, 21.092], [2.144, -0.122, 17.276], [1.935, 2.892, 17.788], [7.45, 8.894, 23.101], [7.462, 9.294, 17.838], [3.939, 3.958, 17.89], [5.746, 6.648, 18.929], [3.951, 8.895, 23.102], [2.186, 6.773, 19.09], [5.701, 9.212, 21.282], [5.698, 1.239, 21.092], [9.201, 9.212, 21.281], [0.626, 8.319, 15.504], [3.879, 7.757, 18.657], [0.465, 4.26, 17.367], [2.199, 7.744, 22.672], [3.947, 6.454, 23.039], [0.412, 5.284, 19.332], [9.201, 2.495, 22.674], [9.041, 8.182, 17.027], [3.951, 5.08, 21.572], [7.452, 3.645, 23.102], [7.453, 6.453, 23.042], [3.952, 1.205, 23.049], [9.201, 6.726, 18.969], [2.2, 3.964, 21.283], [3.942, 0.0, 19.364], [2.389, 5.462, 17.582], [9.201, 3.959, 21.279], [5.701, 2.494, 22.675], [9.201, 7.744, 22.673], [7.298, 2.526, 19.042], [0.45, 6.453, 23.046], [3.952, -0.167, 21.576], [2.194, 6.49, 21.088], [3.951, 5.322, 19.528], [0.451, 1.204, 23.048], [6.693, 4.678, 15.265], [9.31, 2.012, 14.556], [0.227, 9.811, 16.788], [2.202, 1.242, 21.094], [10.366, 0.502, 15.284], [9.022, 1.441, 19.036], [2.2, 2.496, 22.676], [9.576, 3.009, 17.955], [0.559, 7.828, 18.641], [2.315, 1.182, 18.914], [5.702, 3.962, 21.284], [5.701, 6.488, 21.09], [5.654, 1.375, 18.917], [10.329, 3.49, 15.297], [7.528, 7.902, 19.28], [5.875, -0.024, 17.442], [7.452, -0.17, 21.574], [0.45, 5.082, 21.572], [0.739, 5.731, 15.854], [5.416, 2.648, 17.225], [7.45, 1.203, 23.044], [0.452, -0.168, 21.575], [3.956, 2.509, 19.286], [7.453, 5.079, 21.572], [9.204, 6.487, 21.09], [5.7, 7.745, 22.672], [2.202, 9.216, 21.285], [3.472, 7.354, 12.222], [6.876, 6.784, 15.148], [9.002, 6.642, 14.568], [2.006, 8.364, 13.721], [1.338, 4.278, 12.234], [10.334, 5.107, 13.761], [5.977, 8.502, 14.176], [5.562, 2.768, 15.028], [7.47, 3.987, 17.358], [3.438, 7.783, 15.518], [5.552, 5.245, 17.602], [9.948, 7.007, 16.006], [5.154, 0.584, 14.608], [2.524, 5.795, 12.17], [3.792, 4.179, 15.706], [2.087, 5.998, 13.867], [9.187, 5.655, 17.231], [7.529, 5.384, 19.372], [7.417, 0.047, 19.502], [4.142, 9.228, 17.061]]}, "notes_on_the_results": {"known_limit": "Where our DFT code holds a lanthanide's 4f shell in the core, it uses pslibrary's PAW files with an added f projector. That projector was set by agreement with VASP, so a repeat in VASP isn't wholly independent. "}, "run_times": ["melt and quench of 2 cells with the learned potential PET-MAD, 64 runs (164 atoms): 2,226 to 5,604 s each on 4 vCPUs (AMD EPYC, Intel Xeon).", "r²SCAN relaxation in our DFT code, 128 runs (164 atoms): 126 to 999 s each on 16 vCPUs (AMD EPYC, Intel Xeon).", "HSE06 single point in our DFT code, 4 runs (164 atoms): 630 to 1,630 s each on 16 vCPUs (AMD EPYC, Intel Xeon)."]}